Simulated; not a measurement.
{"step": "AlCpCl* → Al(Cp)* + Cl*", "abbreviations": {"Cp": "cyclopentadienyl, C5H5"}, "face": "CoAl(110)", "about": "Part of a network of reactions for the thermal atomic layer deposition of CoAl on itself. The slab was cut from the crystal at rev-vdW-DF2's lattice (a = 2.839 Å), and is 6.2 Å thick, with its lowest 50% of atoms held and Al and Co outermost. It's the face that NiAl and RhAl have lowest in rev-vdW-DF2, and its surface energy is 5% above that of CoAl's own lowest, (210), at the middle of the film's range of chemical potentials. In rev-vdW-DF2's tests of this slab with Cl, CO and an adatom, a finer k-mesh than the energies' moved an energy of adsorption by up to 0.02 eV (0.8%), a wider cell (where the site was the same) by 0.006 eV (0.3%), and more held layers by 0.04 eV (1.9%), where the percentages are of those energies' mean size. The clean slab has no moment in rev-vdW-DF2, but r²SCAN+rVV10 has a magnetic state that is 41 meV an atom lower, which isn't used.", "method": "Plane-wave PAW DFT in our DFT code. rev-vdW-DF2 made the structures and vibrations, from starts that learned potentials proposed, and r²SCAN+rVV10, optB88-vdW and RPBE are single points on those structures. optB88-vdW is close kin to rev-vdW-DF2, so their agreement shows little, and RPBE has no dispersion, so it binds large fragments too weakly. A star marks what is adsorbed. Each fragment is alone in its cell on a clean face, where a film that grows is crowded and rough. Energies are electronic, with no zero-point energy unless they say so. The slab is Al32Co32, with its lowest 32 atoms held, in a cell of 0.91 nm² by 22.5 Å, with a dipole correction. Its k-mesh is 2×2 shifted for structures and 3×3 shifted for energies, which are extrapolated from a Gaussian smearing of 0.2 eV. Each energy had a search for lower electronic states. rev-vdW-DF2's also tested for a magnet, and the other methods have spin only where it found one. Wavenumbers are with the slab held still, so by the reduced mass the stretch of a bond to one of its atoms is too low, by up to about half where that atom is much the lighter. Reactants and products are each at their lowest found, and apart, from runs that aren't among those timed here. Atoms count as bonded within 1.22 times the sum of their covalent radii plus 0.1 Å, and hollows of different stacking aren't told apart.", "search": "The learned potential PET-MAD began 18 scans and 40 guesses with the bonds half made, and refined the lowest, which it also tried at 24 other places. Another learned potential climbed from 32 copies of the lowest tops. DFT tried 4 of the lowest paths, and a lower one may exist. Moves between sites and conformers are taken to be faster than the step. One calculator jumped between all these structures, which is the likely cause of any warning on its trajectory's energy.", "known_errors": ["Against 15 barriers of small molecules on Ru, Rh, Ir and NiAl, derived from measurements (three are those of functionals that match molecular beams, one of them RPBE), the mean absolute error was 0.41 eV (46% of the mean size) in rev-vdW-DF2, 0.50 (55%) in r²SCAN+rVV10, 0.35 (39%) in optB88-vdW and 0.16 (18%) in RPBE. On average rev-vdW-DF2 put the 7 from the gas 0.56 eV (77%) too low, the 5 splittings on the surface 0.29 eV (31%) too low and the 3 recombinations 0.28 eV (22%) too high. In rev-vdW-DF2, 29 differences between them of over 0.2 eV (0.87 on average) were 58% off, and 86% had the right sign. So rev-vdW-DF2 missed our pass mark (0.2 eV and 25%, with differences under 50% off and 85% right in sign). RPBE met it. Trends between faces are barely tested. No measured case had a halogen, a precursor or a large ligand, or was on Mo or a silicide.", "In all 26 whole reactions that were checked against tabulated enthalpies (of metal halides, carbonyls and RuO₄), all four methods put the way from the gaseous precursor to the film too far uphill, by a mean 1.6 to 1.9 eV a molecule (47% to 57% of the mean size). Their spread doesn't show this error, and how it's shared among the steps is unknown.", "A random 162 steps were searched again on PET-MAD alone, about three times as hard and from another seed. In rev-vdW-DF2 its top was over 0.1 eV lower (about 14% of a typical barrier) in 24, and that much higher in 11. Only 10 of the lower ones were converged saddles that lead to the products, and those were at most 0.5 eV lower.", "As a test of the program alone, VASP made r²SCAN+rVV10 single points on the same structures for 1099 steps of smaller fragments without spin. Its barriers differed from our DFT code's by a mean 0.004 eV (0.6% of their mean size), and by at most 0.03."], "outcome": "The top is a saddle that was converged on DFT's forces, with a negative curvature along its mode. DFT relaxations from its two sides gave the structures before and after it. Those could stop at 0.05 eV/Å, so either may be a shelf and no true minimum.", "top_above_the_reactants_eV": {"rev-vdW-DF2": 0.84, "r²SCAN+rVV10": 0.91, "optB88-vdW": 0.89, "RPBE": 1.18, "range": "0.34 eV, 36% of their mean size (0.07 eV without RPBE)"}, "reaction_energy_eV": {"rev-vdW-DF2": 0.34, "r²SCAN+rVV10": 0.43, "optB88-vdW": 0.22, "RPBE": -0.14, "range": "0.57 eV, 202% of their mean size (0.21 eV without RPBE)", "signs": "differ, but only by RPBE's"}, "rates": {"about": "By transition-state theory, at kT/h over the highest in free energy of the top and the two sides, with no tunnelling, diffusion or count of equivalent paths. Where two fragments meet, a constant is per site, and is to be multiplied by both coverages. The adsorbate's atoms vibrate harmonically on a rigid slab, with imaginary modes and those under 50 cm⁻¹ raised to that, which understates the entropy of what is loosely bound.", "°C": [200, 300, 400], "forward": {"rev-vdW-DF2_zero_point_change_to_the_top_eV": -0.02, "rev-vdW-DF2_prefactor_over_the_top_at_300_°C_per_s": "1.8e+12", "log10_rate_constant_per_s": {"rev-vdW-DF2": [3.5, 5.0, 6.1], "r²SCAN+rVV10": [2.7, 4.4, 5.6], "optB88-vdW": [3.0, 4.6, 5.8], "RPBE": [-0.1, 2.0, 3.6], "range": [3.6, 3.0, 2.5], "range_without_RPBE": [0.8, 0.6, 0.5]}}, "backward": {"rev-vdW-DF2_zero_point_change_to_the_top_eV": -0.07, "rev-vdW-DF2_prefactor_over_the_top_at_300_°C_per_s": "7.3e+10", "log10_rate_constant_per_s": {"rev-vdW-DF2": [6.3, 7.1, 7.7], "r²SCAN+rVV10": [6.5, 7.3, 7.8], "optB88-vdW": [4.5, 5.6, 6.4], "RPBE": [-2.3, -0.1, 1.5], "range": [8.8, 7.4, 6.3], "range_without_RPBE": [2.0, 1.7, 1.4]}}}, "in_rev-vdW-DF2": {"apart": {"AlCpCl*": "Al to 2 Al and 2 Co; C to 1 Co (×2); C to 1 Al; C to 1 Al and 1 Co (×2)", "Al(Cp)*": "Al to 2 Al and 2 Co", "Cl*": "Cl to 1 Al and 2 Co"}, "along_the_path": {"before": {"eV_against_the_top_on_the_structures_mesh": -0.37, "parting_Al1–Cl12_Å": 2.23, "bonded": "Al to 2 Al and 2 Co; C to 1 Co (×2); C to 1 Al and 1 Co (×2); Cl to 1 Co"}, "top": {"eV_against_the_top_on_the_structures_mesh": 0.0, "parting_Al1–Cl12_Å": 2.79, "bonded": "Al to 2 Al and 2 Co; C to 1 Co (×2); C to 1 Al and 1 Co (×2); Cl to 2 Co"}, "after": {"eV_against_the_top_on_the_structures_mesh": -0.06, "parting_Al1–Cl12_Å": 3.21, "bonded": "Al to 2 Al and 2 Co; C to 1 Co (×2); C to 1 Al and 1 Co (×2); Cl to 1 Al and 2 Co"}}, "at_the_top": {"bonds_to_the_slab_Å": {"Al1–Co(s)": [2.28, 2.5], "Al1–Al(s)": [2.54, 3.0], "C2–Co(s)": [2.1], "C6–Co(s)": [2.1], "C8–Co(s)": [2.07], "C8–Al(s)": [2.53], "C10–Co(s)": [2.08], "C10–Al(s)": [2.51], "Cl12–Co(s)": [2.34, 2.63]}, "own_bonds_Å": {"Al1–C4": 2.08, "C2–C4": 1.53, "C4–C6": 1.53, "C6–C8": 1.45, "C2–C10": 1.45, "C8–C10": 1.5, "Al1–Cl12": 2.79}, "bader_charge_e": -0.57, "bader_charges_e": {"Al1": 1.41, "C2": -0.19, "C4": -0.63, "C6": -0.19, "C8": -0.23, "C10": -0.25, "Cl12": -0.65}, "work_function_eV": {"clean": 5.0, "with_it": 4.01}, "d_band_centre_of_the_bonded_atoms_when_clean_eV": -0.72, "largest_move_of_a_slab_atom_Å": 0.26, "wavenumbers_cm-1": "103i 55 131 142 163 203 242 253 301 332 337 402 552 565 715 725 832 837 848 907 908 951 961 988 1023 1033 1126 1202 1241 1279 1310 2836 3023 3031 3041 3052", "structure_Å": "Al1 0.00 0.00 1.70; C2 2.92 -0.84 1.94; H3 3.31 0.06 2.42; C4 1.50 -1.29 2.32; H5 1.44 -1.26 3.43; C6 1.51 -2.77 1.92; H7 0.77 -3.42 2.39; C8 2.88 -3.22 1.84; H9 3.22 -4.14 2.33; C10 3.77 -2.00 1.84; H11 4.75 -2.04 2.32; Cl12 -1.87 -2.06 1.93; Al(s) -2.11 1.27 -0.01; Al(s) 1.20 -1.09 -0.26; Co(s) 0.35 1.26 -0.16; Co(s) -1.31 -1.11 -0.12; Co(s) 3.61 -1.09 -0.02; Co(s) 2.02 -3.35 -0.03; Al(s) 4.52 -3.42 -0.09; Co(s) -2.87 -3.30 -0.16"}}, "doubts": ["Some of these results are doubtful; see the notes after them."], "notes_on_the_results": {"doubts": ["AlCpCl* has a ring that lies on the slab, and holds its Al by only one carbon, so it's well on the way to splitting."]}, "run_times": ["a search for a fragment's poses with the learned potential PET-MAD (76 atoms): 711 s on 16 vCPUs (AMD EPYC).", "a search for a step's saddles with the learned potential PET-MAD (76 atoms): 898 s on 16 vCPUs (AMD EPYC).", "rev-vdW-DF2 search for a saddle and its ends in our DFT code, with the learned potential PET-MAD choosing the steps, 2 runs (76 atoms): 364 to 581 s each on 16 vCPUs (AMD EPYC, Intel Xeon).", "rev-vdW-DF2 relaxation of a slab in our DFT code (64 atoms): 17 s on 16 vCPUs (AMD EPYC).", "rev-vdW-DF2 single point on a slab in our DFT code, with a search for lower electronic states, 3 runs (64 to 76 atoms): 11 to 402 s each on 16 vCPUs (AMD EPYC).", "r²SCAN+rVV10 single point on a slab in our DFT code, with a search for lower electronic states, 2 runs (64 to 76 atoms): 62 to 139 s each on 16 vCPUs (AMD EPYC).", "optB88-vdW single point on a slab in our DFT code, with a search for lower electronic states, 2 runs (64 to 76 atoms): 23 to 57 s each on 16 vCPUs (AMD EPYC, Intel Xeon).", "RPBE single point on a slab in our DFT code, with a search for lower electronic states, 2 runs (64 to 76 atoms): 15 to 37 s each on 16 vCPUs (AMD EPYC).", "searches for saddles and their ends with a learned potential, and not DFT (76 atoms): 32 s on one shared H100.", "rev-vdW-DF2 force constants of an adsorbate by finite differences in our DFT code, 2 runs (76 atoms): 506 to 730 s each on 16 vCPUs (AMD EPYC)."]}